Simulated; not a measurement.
{"formula": "NdPO4", "space_group": "P2_1/c", "property": "the elastic constants, and the bulk, shear and Young's moduli, in a hybrid", "method": {"name": "small strains in a hybrid, starting from the crystal as relaxed in PBE0", "program": "dft", "run_in": "PBE0", "as_run": ["The DFT code strained the relaxed crystal in PBE0. Its stresses are corrected for a coarse k-mesh by runs of r²SCAN."], "in_general": "The crystal is strained slightly along each independent direction, in the hybrid that relaxed it and its own magnetic order. Each cell's atoms are relaxed on a coarse k-mesh, and r²SCAN's change of stress on a fine one corrects for that, except in a magnetic or correlated insulator, or where a strain nearly closes r²SCAN's gap. The moduli are Hill's means at 0 K. The DFT code relaxes the crystal and each strained cell's atoms, and gives the stresses. Our own scripts combine them and fit the constants.", "caveats": ["Our PAW files hold the 4f electrons of Nd in the core, as those of a trivalent ion, so its 4f moments and levels are left out unless a method treats that shell by name."]}, "notes": ["The DFT code strained the relaxed crystal in PBE0. Its stresses are corrected for a coarse k-mesh by runs of r²SCAN."], "structure": {"cell": {"a": 6.408, "b": 6.987, "c": 8.139, "beta": 125.93}, "sites": [["Nd", "4e", 0.1864, 0.1568, 0.2838], ["P", "4e", 0.3079, 0.6612, 0.1967], ["O", "4e", 0.1171, 0.669, 0.6181], ["O", "4e", 0.1887, 0.5048, 0.2498], ["O", "4e", 0.337, 0.6023, 0.0292], ["O", "4e", 0.4165, 0.2114, 0.1257]], "relaxed_in": "PBE0", "starting_structure": "a measured one from the Crystallography Open Database"}, "values": {"bulk_modulus_in_GPa": 122, "shear_modulus_in_GPa": 60, "Young's_modulus_in_GPa": 156}, "notes_on_the_results": {"notes": ["Elastic constants in GPa (atoms relaxed under strains of about 1%, x along a and y in the plane of a and b): C₁₁ = 261, C₁₂ = 72.7, C₁₃ = 77.8, C₂₂ = 223, C₂₃ = 75.2, C₃₃ = 185, C₄₄ = 57.1, C₅₅ = 53.5, C₆₆ = 54.4, C₁₅ = −0.5, C₂₅ = −18.3, C₃₅ = −14.9, C₄₆ = −12.9.", "A polycrystal, by Hill's mean: bulk modulus 122 GPa, shear modulus 60.4 GPa, Young's modulus 156 GPa, Poisson's ratio 0.29.", "Held at the hybrid's lattice and not its own, and with its atoms relaxed, r²SCAN gives a bulk modulus of 126 GPa and a shear modulus of 62.2 GPa."]}, "run_times": {"this_calculation": ["r²SCAN relaxation in a fixed cell for the elastic constants, 9 runs (24 atoms, 72 k-points): from 34 s to 82 s (both of those: 6 steps) on 16 vCPUs, summing to 7.7 min.", "PBE0 relaxation in a fixed cell for the elastic constants, 8 runs (24 atoms, 12 k-points): from 1.7 min to 5.4 min (both of those: 4 steps) on 16 vCPUs, summing to 31 min.", "r²SCAN single point for the elastic constants, 12 runs (24 atoms): from 4 s (12 k-points) to 27 s (72 k-points) on 4 vCPUs, summing to 2.8 min.", "r²SCAN single point for the elastic constants, 4 runs (24 atoms, 72 k-points): 5 to 12 s each on 16 vCPUs, summing to 34 s.", "Together these used 11 vCPU-hours."]}}